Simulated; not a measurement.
{"step": "cyclo[CCH(O)CHCHCH]* → cyclo[C(O)CCHCHCH]* + H*", "face": "Cu(111)", "about": "Part of a network of reactions for the thermal atomic layer deposition of Cu on itself. The slab was cut from the crystal at rev-vdW-DF2's lattice (a = 3.608 Å), and is 6.2 Å thick, with its lowest 50% of atoms held. In rev-vdW-DF2's tests of this slab with Cl, CO and an adatom, a finer k-mesh than the energies' moved an energy of adsorption by up to 0.02 eV (1.4%), a wider cell (where the site was the same) by 0.03 eV (2.2%), and more held layers by 0.04 eV (3.0%), where the percentages are of those energies' mean size.", "method": "Plane-wave PAW DFT in our DFT code. rev-vdW-DF2 made the structures and vibrations, from starts that learned potentials proposed, and r²SCAN+rVV10, optB88-vdW and RPBE are single points on those structures. optB88-vdW is close kin to rev-vdW-DF2, so their agreement shows little, and RPBE has no dispersion, so it binds large fragments too weakly. A star marks what is adsorbed. Each fragment is alone in its cell on a clean face, where a film that grows is crowded and rough. Energies are electronic, with no zero-point energy unless they say so. The slab is Cu64, with its lowest 32 atoms held, in a cell of 0.90 nm² by 25 Å, with a dipole correction. Its k-mesh is 2×2 shifted for structures and 4×4 shifted for energies, which are extrapolated from a Gaussian smearing of 0.2 eV. Each energy had a search for lower electronic states. rev-vdW-DF2's also tested for a magnet, and the other methods have spin only where it found one. Wavenumbers are with the slab held still, so by the reduced mass the stretch of a bond to one of its atoms is too low, by up to about half where that atom is much the lighter. Reactants and products are each at their lowest found, and apart, from runs that aren't among those timed here. Atoms count as bonded within 1.22 times the sum of their covalent radii plus 0.1 Å, and hollows of different stacking aren't told apart.", "search": "The learned potential PET-MAD began 18 scans and 40 guesses with the bonds half made, and refined the lowest, which it also tried at 24 other places. Another learned potential climbed from 32 copies of the lowest tops. DFT tried 1 of the lowest paths, and a lower one may exist. Moves between sites and conformers are taken to be faster than the step. One calculator jumped between all these structures, which is the likely cause of any warning on its trajectory's energy.", "known_errors": ["Against 15 barriers of small molecules on Ru, Rh, Ir and NiAl, derived from measurements (three are those of functionals that match molecular beams, one of them RPBE), the mean absolute error was 0.41 eV (46% of the mean size) in rev-vdW-DF2, 0.50 (55%) in r²SCAN+rVV10, 0.35 (39%) in optB88-vdW and 0.16 (18%) in RPBE. On average rev-vdW-DF2 put the 7 from the gas 0.56 eV (77%) too low, the 5 splittings on the surface 0.29 eV (31%) too low and the 3 recombinations 0.28 eV (22%) too high. In rev-vdW-DF2, 29 differences between them of over 0.2 eV (0.87 on average) were 58% off, and 86% had the right sign. So rev-vdW-DF2 missed our pass mark (0.2 eV and 25%, with differences under 50% off and 85% right in sign). RPBE met it. Trends between faces are barely tested. No measured case had a halogen, a precursor or a large ligand, or was on Mo or a silicide.", "A random 162 steps were searched again on PET-MAD alone, about three times as hard and from another seed. In rev-vdW-DF2 its top was over 0.1 eV lower (about 14% of a typical barrier) in 24, and that much higher in 11. Only 10 of the lower ones were converged saddles that lead to the products, and those were at most 0.5 eV lower.", "As a test of the program alone, VASP made r²SCAN+rVV10 single points on the same structures for 1099 steps of smaller fragments without spin. Its barriers differed from our DFT code's by a mean 0.004 eV (0.6% of their mean size), and by at most 0.03."], "outcome": "The top is a saddle that was converged on DFT's forces, with a negative curvature along its mode. DFT relaxations from its two sides gave the structures before and after it. Those could stop at 0.05 eV/Å, so either may be a shelf and no true minimum.", "top_above_the_reactants_eV": {"rev-vdW-DF2": 0.44, "r²SCAN+rVV10": 0.43, "optB88-vdW": 0.53, "RPBE": 0.5, "range": "0.10 eV, 21% of their mean size (0.10 eV without RPBE)"}, "reaction_energy_eV": {"rev-vdW-DF2": -0.24, "r²SCAN+rVV10": -0.45, "optB88-vdW": -0.12, "RPBE": 0.1, "range": "0.55 eV, 242% of their mean size (0.33 eV without RPBE)", "signs": "differ, but only by RPBE's"}, "rates": {"about": "By transition-state theory, at kT/h over the highest in free energy of the top and the two sides, with no tunnelling, diffusion or count of equivalent paths. Where two fragments meet, a constant is per site, and is to be multiplied by both coverages. The adsorbate's atoms vibrate harmonically on a rigid slab, with imaginary modes and those under 50 cm⁻¹ raised to that, which understates the entropy of what is loosely bound.", "°C": [200, 300, 400], "forward": {"rev-vdW-DF2_zero_point_change_to_the_top_eV": -0.18, "rev-vdW-DF2_prefactor_over_the_top_at_300_°C_per_s": "9.7e+12", "log10_rate_constant_per_s": {"rev-vdW-DF2": [10.1, 10.7, 11.1], "r²SCAN+rVV10": [10.3, 10.8, 11.2], "optB88-vdW": [9.2, 10.0, 10.5], "RPBE": [9.5, 10.2, 10.7], "range": [1.1, 0.8, 0.7], "range_without_RPBE": [1.1, 0.8, 0.7]}}, "backward": {"rev-vdW-DF2_zero_point_change_to_the_top_eV": -0.02, "rev-vdW-DF2_prefactor_over_the_top_at_300_°C_per_s": "2.4e+13", "log10_rate_constant_per_s": {"rev-vdW-DF2": [6.2, 7.5, 8.4], "r²SCAN+rVV10": [4.1, 5.8, 6.9], "optB88-vdW": [6.6, 7.9, 8.7], "RPBE": [9.1, 9.9, 10.5], "range": [5.0, 4.1, 3.6], "range_without_RPBE": [2.5, 2.1, 1.8]}}}, "in_rev-vdW-DF2": {"apart": {"cyclo[CCH(O)CHCHCH]*": "O to 2 Cu; C to 2 Cu", "H*": "H to 3 Cu", "cyclo[C(O)CCHCHCH]*": "O to 2 Cu; C to 1 Cu (×3); C to 2 Cu"}, "along_the_path": {"before": {"eV_against_the_top_on_the_structures_mesh": -0.48, "parting_C2–H3_Å": 1.12, "bonded": "O to 2 Cu; C to 2 Cu"}, "top": {"eV_against_the_top_on_the_structures_mesh": 0.0, "parting_C2–H3_Å": 1.53, "bonded": "O to 2 Cu; C to 1 Cu; H to 1 Cu; C to 3 Cu"}, "after": {"eV_against_the_top_on_the_structures_mesh": -0.54, "parting_C2–H3_Å": 2.73, "bonded": "O to 1 Cu; H to 3 Cu; C to 2 Cu; C to 1 Cu"}}, "at_the_top": {"bonds_to_the_slab_Å": {"O1–Cu(s)": [2.04, 2.23], "C2–Cu(s)": [2.24], "H3–Cu(s)": [1.69], "C4–Cu(s)": [1.96, 2.25, 2.33]}, "own_bonds_Å": {"O1–C2": 1.33, "C2–C4": 1.52, "C4–C5": 1.41, "C5–C7": 1.44, "C2–C9": 1.47, "C7–C9": 1.37}, "bader_charge_e": -0.95, "bader_charges_e": {"O1": -1.1, "C2": 0.57, "C4": -0.36, "C5": -0.07, "C7": -0.02, "C9": -0.04}, "work_function_eV": {"clean": 5.02, "with_it": 4.68}, "d_band_centre_of_the_bonded_atoms_when_clean_eV": -2.44, "largest_move_of_a_slab_atom_Å": 0.17, "wavenumbers_cm-1": "798i 81 90 117 176 211 243 302 474 553 597 640 732 768 784 848 885 896 1018 1048 1091 1168 1200 1246 1311 1347 1485 3080 3117 3139", "structure_Å": "O1 0.00 0.00 1.69; C2 -0.06 -1.29 2.02; H3 1.12 -1.97 1.32; C4 -1.20 -2.21 1.57; C5 -1.20 -3.24 2.53; H6 -1.91 -4.06 2.57; C7 -0.20 -3.01 3.54; H8 -0.01 -3.67 4.38; C9 0.47 -1.85 3.27; H10 1.27 -1.38 3.84; Cu(s) -1.12 0.48 0.05; Cu(s) 1.46 0.48 0.07; Cu(s) 0.24 -1.90 -0.12; Cu(s) -1.09 -4.01 0.10; Cu(s) -2.41 -1.77 0.10"}}, "run_times": ["a search for a fragment's poses with the learned potential PET-MAD (74 atoms): 1,051 s on 16 vCPUs (Intel Xeon).", "a search for a step's saddles with the learned potential PET-MAD (74 atoms): 597 s on 16 vCPUs (AMD EPYC).", "rev-vdW-DF2 search for a saddle and its ends in our DFT code, with the learned potential PET-MAD choosing the steps (74 atoms): 709 s on 16 vCPUs (Intel Xeon).", "rev-vdW-DF2 relaxation of a slab in our DFT code (64 atoms): 33 s on 16 vCPUs (AMD EPYC).", "rev-vdW-DF2 single point on a slab in our DFT code, with a search for lower electronic states, 3 runs (64 to 74 atoms): 22 to 448 s each on 16 vCPUs (AMD EPYC, Intel Xeon).", "r²SCAN+rVV10 single point on a slab in our DFT code, with a search for lower electronic states, 2 runs (64 to 74 atoms): 210 to 283 s each on 16 vCPUs (AMD EPYC).", "optB88-vdW single point on a slab in our DFT code, with a search for lower electronic states, 2 runs (64 to 74 atoms): 73 to 90 s each on 16 vCPUs (Intel Xeon).", "RPBE single point on a slab in our DFT code, with a search for lower electronic states, 2 runs (64 to 74 atoms): 50 to 129 s each on 16 vCPUs (AMD EPYC, Intel Xeon).", "searches for saddles and their ends with a learned potential, and not DFT (74 atoms): 18 s on one shared H100.", "rev-vdW-DF2 force constants of an adsorbate by finite differences in our DFT code, 2 runs (74 atoms): 457 to 1,125 s each on 16 vCPUs (AMD EPYC, Intel Xeon)."]}